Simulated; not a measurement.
{"formula": "BaNiMo2O8", "space_group": "R-3", "property": "relaxed structure and formation energy", "method": {"name": "r²SCAN+U (U = 2.4 eV on Ni and 2.7 eV on Mo)", "program": "dft", "known_error": "On oxides and halides with a U in our tests, it missed measured formation enthalpies by 0.03 eV per atom and volumes by 1% on average. Its competing phases and elements may have used any of our builds. Put on one zero, their energies agreed within 0.13 meV per atom in nine of ten, but about one magnetic run in fifty ended in another state."}, "notes": ["A learned potential took the relaxation's first steps, and DFT finished it. No distortion of lower symmetry was looked for, except any that an order of spins or orbitals brings, so the crystal may be unstable against one.", "The hull is built from a list of measured and predicted phases of these elements, in the same method. Most of those were relaxed by a learned potential and then loosely by DFT, which in a few left the potential's cell as it was.", "The energies of the metals with a U, and of O₂, F₂ and Cl₂, each have a shift that is fitted to measured formation enthalpies.", "A label such as O1 counts that element's sites, in the structure's order.", "The formation energy is relative to bcc Ba, Ni's fitted energy, Mo's fitted energy and O₂'s fitted energy.", "Our list of phases has no other structure of this formula, so none was compared.", "In our tests on oxides of divalent Mn or Ni, the gap in r²SCAN with a U was mostly too narrow, by up to 1.8 eV.", "r²SCAN+U can choose the wrong magnetic order, or give one to a crystal that really has none."], "caution": "Some of these results are doubtful; see the notes after them.", "structure": {"cell": {"a": 5.174, "c": 22.037}, "sites": [["Ba", "3a", 0, 0, 0], ["Ni", "3b", 0, 0, 0.5], ["Mo", "6c", 0, 0, 0.2391], ["O", "6c", 0, 0, 0.3192], ["O", "18f", 0.0048, 0.3437, 0.1132]], "relaxed_in": "r²SCAN+U (U = 2.4 eV on Ni and 2.7 eV on Mo)", "before_relaxation": {"source": "a calculated one from the Alexandria database", "space_group": "R-3", "cell": {"a": 5.258, "c": 22.559}, "sites": [["Ba", "3a", 0, 0, 0], ["Ni", "3b", 0, 0, 0.5], ["Mo", "6c", 0, 0, 0.2392], ["O", "6c", 0, 0, 0.3187], ["O", "18f", 0.0061, 0.3473, 0.1133]]}}, "values": {"formation_energy_eV_per_atom": -2.131, "energy_above_hull_meV_per_atom": 74, "band_gap_eV": 3.76, "gap_is_direct": false, "least_direct_gap_eV": 4.1, "density_g_per_cm3": 5.03, "volume_Å3_per_atom": 14.19, "magnetic_order": "ferromagnetic", "kind_of_order_is_decided_in_this_method": false, "net_moment_μB_per_formula_unit": 2.0, "dimensions_of_bonding": 3, "is_polar": false, "nearest_neighbours_Å": {"Mo–O": 1.76, "Ni–O": 2.06, "Ba–O": 3.0}, "neighbours": {"Ba": "12 O (6 at 3.00 and 6 at 3.06 Å) [BaO₁₂ cuboctahedron]", "Ni": "6 O at 2.06 Å [NiO₆ octahedron]", "Mo": "4 O (1 at 1.76 and 3 at 1.77 Å) [MoO₄ tetrahedron, angles 104 to 115°]", "O1": "1 Mo at 1.76 Å and 3 Ba at 3.00 Å", "O2": "1 Mo at 1.77 Å, 1 Ni at 2.06 Å (Mo–O–Ni 124°) and 1 Ba at 3.06 Å"}, "shortest_distances_of_other_pairs_Å": {"Ni–Mo": 3.39, "Ba–Mo": 3.64}, "lowest_mixture_of_other_formulas": [{"formula": "BaMoO4", "space_group": "I4_1/a", "share_of_atoms": 0.5, "formation_energy_eV_per_atom": -2.666, "structure_is_from": "the Materials Project"}, {"formula": "NiMoO4", "space_group": "P2/c", "share_of_atoms": 0.5, "formation_energy_eV_per_atom": -1.743, "structure_is_from": "the Materials Project"}], "energy_above_that_mixture_meV_per_atom": 74}, "notes_on_the_results": {"notes": ["Through its 12 O, Ba shares edges with 6 Ba and 6 Mo, and corners with 6 Ni. Through its 6 O, Ni shares corners with 6 Ba and 6 Mo. Through its 4 O, Mo shares edges with 3 Ba, and corners with 3 Ni.", "The magnetic order is undecided, since the lowest states are too close to rank with confidence.", "Occupations of the d shells' natural orbitals, out of 1 for each spin, with U = 2.7 eV on Mo and 2.4 eV on Ni: Ni, majority 1.00 × 3, 0.99 × 2 and minority 0.99 × 3, 0.13 × 2; Mo, 0.41 × 2, 0.40 × 3 in both spins.", "The band gap runs from the top of the valence bands at the zone-boundary point k = (0.5, 0, 0.5) in the majority spin to the bottom of the conduction bands at the zone-boundary point k = (0.5, 0, 0.5) in the other. The least direct gap within one spin lies at the zone-boundary point k = (0.5, 0, 0.5). Here k is in the reciprocal axes of the conventional cell."]}, "run_times": {"relaxation_and_ground_state": ["The learned potential PET-OMat, first guess at the structure, which DFT may not use (12 atoms): 14 s on 4 vCPUs (AMD EPYC).", "r²SCAN+U single point, 7 runs (12 atoms): from 5 s (49 k-points, light settings) to 18 s (196 k-points, spin-polarised) on 4 vCPUs (AMD EPYC), summing to 69 s.", "r²SCAN+U single point, 6 runs (spin-polarised): from 5 s (24 atoms, 49 k-points, light settings) to 61 s (48 atoms, 64 k-points, light settings) on 16 vCPUs (AMD EPYC), summing to 2.1 min.", "r²SCAN+U relaxation (12 atoms, 49 k-points, spin-polarised, 6 steps): 9 s on 16 vCPUs (AMD EPYC).", "r²SCAN+U single point with band energies, 2 runs (12 atoms, 196 k-points, spin-polarised): 11 s (bands at 24 k-points) and 15 s (bands at 71 k-points) on 16 vCPUs (AMD EPYC).", "Together these used 48 vCPU-minutes."]}}